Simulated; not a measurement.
{"formula": "ZrTiB4", "space_group": "P6/mmm", "property": "plasma frequency and Fermi velocity", "method": {"name": "r²SCAN", "program": "The DFT code and BoltzTraP2 26.3.1", "known_error": "In our tests on 28 metals, its plasma frequencies missed the measured ones by 13% in the median and were mostly too high, most of all in the magnets Fe and FeSn, at 1.7 and 2.6 times the measured."}, "notes": ["BoltzTraP2 interpolated the bands from 728 irreducible k-points. The sums over the Fermi surface are at 300 K, without spin–orbit coupling. The plasma frequency is Drude's, unscreened. All electrons are taken to have one mean free path λ, which isn't calculated. Correlations that make electrons heavier are left out."], "values": {"plasma_frequency_eV": 4.08, "rms_fermi_velocity_1e5_m_per_s": 7.44, "resistivity_times_mean_free_path_1e-16_ohm_m2": 23.1, "lowest_plasma_frequency_eV": 3.77, "highest_plasma_frequency_eV": 4.23, "resistivity_times_mean_free_path_along_best_axis_1e-16_ohm_m2": 21.0, "resistivity_times_mean_free_path_along_worst_axis_1e-16_ohm_m2": 29.0}, "structure": {"cell": {"a": 3.096, "c": 6.789}, "sites": [["Zr", "1a", 0, 0, 0], ["Ti", "1b", 0, 0, 0.5], ["B", "4h", "1/3", "2/3", 0.2665]], "relaxed_in": "r²SCAN", "starting_structure": "a calculated one from the Materials Project"}, "ground_state": {"method": "r²SCAN", "program": "dft", "energy_above_hull_meV_per_atom": 19, "magnetic_order": "none"}, "notes_on_the_results": {"notes": ["The plasma frequency is 4.23 eV in the ab plane and 3.77 along c, with a root mean square of 4.08. On their own k-mesh, these sums have 0.11 states per eV and atom at the Fermi level.", "The resistivity times λ is 21.0 × 10⁻¹⁶ Ω m² in the ab plane and 29.0 along c, with a harmonic mean of 23.1."]}, "run_times": {"this_property": ["r²SCAN single point with band energies, 4 runs (6 atoms, 1,014 k-points): from 8 s (bands at 108 k-points) to 9 s (bands at 320 k-points) on 4 vCPUs (AMD EPYC), summing to 35 s.", "r²SCAN single point with band energies (6 atoms, 1,014 k-points, bands at 728 k-points): 6 s on 16 vCPUs (AMD EPYC).", "BoltzTraP2, band interpolation and Boltzmann transport, 3 runs (6 atoms, 4 bands): from 9 s (108 irreducible k-points) to 12 s (288 irreducible k-points) on 4 vCPUs (AMD EPYC), summing to 31 s.", "Together these used 6.0 vCPU-minutes."]}}